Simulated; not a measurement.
{"defect": "a dangling bond on Si, backed by two N and one O", "passivant": "F", "place": "3.4 Å into the amorphous Si₂N₂O from interface 2, Si(001) under Si₂N₂O", "stack": "Si₂N₂O on Si(001)", "series": ["one dangling bond's passivants (at H176, a dangling bond on Si, backed by two N and one O) in a stack of Si₂N₂O on Si(001), by the passivant", "F on the dangling bonds in a stack of Si₂N₂O on Si(001)"], "model": "The clean cell has 244 atoms and is 11.5 × 11.5 Å in the plane. It repeats 18 Å of Si and 10 Å of amorphous Si₂N₂O, with no vacuum. In the plane the Si has r²SCAN's lattice constant (a = 5.444 Å). The film is one small, fully bonded network of about 2.9 g/cm³, which stands in for the glass. The channel's atoms with one, two and three bonds to O or N number 2, 6 and 1 at interface 1, and 2, 6 and 1 at interface 2. The cell is one of 48 networks that were annealed by switching bonds under a model of springs, with eight H atoms on chosen sorts of site. The learned potential PET-MAD relaxed the lowest, and r²SCAN chose among eight for a low energy, a clean gap, a small field in the channel and a usual density. The first choice broke bonds as it aged, and this is a later one. The cell was aged until 47 anneals and pushes with PET-MAD proposed nothing that r²SCAN put 0.01 eV lower. r²SCAN then relaxed its atoms and its period. A real interface has many local structures, and this is only one.", "method": "Plane-wave PAW DFT in our DFT code, with waves that fade out about a cutoff of 510 eV and end at 561, the one k-point (¼, ¼, ¼) and 0.01 eV of Gaussian smearing. The meta-GGA r²SCAN and the screened hybrid HSE06 each relaxed all the atoms, at a fixed lattice. The learned potential PET-MAD, which knows no charge, relaxed 12 starts of the bare defect and 40 with the passivant, and proposed their forms. Rough neutral single points, and then the relaxed states' orbitals, suggested which charges could be stable with the Fermi level between about -1.6 and 2.7 eV on HSE06's scale below. No charge past ±4 was tried, nor past ±2 in a cell that differs from the clean one only by an O atom or an added H. r²SCAN relaxed the likeliest forms, and any that were built by rule, with the charge +1, 0 or −1 when bare and 0 with the passivant. In each charge that the passivated one held, it also relaxed any new form among the lowest two that another learned potential found from those forms and 32 or more distortions. For the passivated defect that search had two rounds, whose starts and forms are counted together, repeats included. The second had more and other distortions, and handed up to twice as many forms to r²SCAN. HSE06 relaxed the lowest of them, and further starts. Each charge's lowest state was then solved again with a free spin and a search for lower electronic states. A charge counts only if it stays at the defect, and its periodic images are removed by this study's own solution of Komsa and Pasquarello's model for layered dielectrics. The single points are only of the charges that HSE06 holds. So small a cell can't show a shallow level. A layer's band edges are calculated apart, in the same functional on a k-mesh, and lined up by the potential at its inner atoms. They are the bulk material's, and lack a thin layer's confinement, though a monolayer's are those of the lone sheet. A crystal's have r²SCAN's shift from spin–orbit coupling, which nothing else has, and a glass's lie in the tails of its bands. No energy has vibrations or temperature.", "known_errors": "Against 10 measured activation energies of H₂'s reaction with dangling bonds and of the H's loss, with zero-point terms, HSE06 was 0.35 eV off on average (16% of their size). That missed our marks, but beat predicting no change between like cases. The others' mean misses were: HISS 0.36 eV (17%), r²SCAN 0.39 eV (18%). At the Si and Ge of a channel, its barriers counted from H₂ in the gas were on average 0.33 eV too low (21%), and its energies to free an H atom 0.48 eV too high (18%). Some of the measured barriers count from H₂ dissolved in the oxide, which could move that first error by 0.1 eV (6%) either way. Those are all in Si, SiGe, SiC or SiO₂, and no other material's, passivant's or step's energy was checked. r²SCAN's anharmonic X–H stretches were on average 2.6% from 12 measured ones, some of them on free surfaces. That failed our check, as it did no better between like cases than predicting no change. Against 10 measured levels of dangling bonds at Si and SiC under SiO₂, HSE06 was 0.58 eV off on average (28% of the gap). That failed our check, as it did no better between like cases than predicting no change. On Si its +1/0 levels were on average 0.31 eV too low (28%), and its 0/−1 levels 0.13 eV too high (12%). On SiC those of a C adatom over a second-layer C, which may not be the measured centre, were 2.01 eV too high (62%). Against 46 measured levels of main-group defects in bulk crystals, placed in the middle of such stacks' channels, HSE06 gave a value for 43, and was 0.13 eV off on average (7% of the gap). That missed our marks, but beat predicting no change between like cases. Against 24 measured levels of transition metals placed likewise, HSE06 was 0.18 eV off on average (13% of the gap). That passed our check. Against 9 measured levels in insulators, which are less surely assigned, HSE06 gave a value for 7, and was 0.54 eV off on average (8% of the insulator's calculated gap), mostly too low. That missed our marks, but beat predicting no change between like cases. Against 36 measured valence offsets at insulators, HSE06 was 0.73 eV off on average (36% of their size), mostly too low. That missed our marks, but beat predicting no change between like cases. HSE06's isotropic hyperfine couplings were a median of 22% from 9 measured ones. That missed our marks, but beat predicting no change between like cases. A 4×4 k-mesh moved r²SCAN's formation energies of seven defects by up to 0.03 eV (about 1%) in a stack on Si that is 12 Å wide, and a Si vacancy's by 0.18 eV (about 5%) in one of 11 Å. The search for forms had one round unless the method says two, and it can miss a lower one, above all in a glass. After one round, a harder search put some charge over 0.1 eV lower in r²SCAN in 18 of 70 random defects, by 0.55 eV on average (19% of those formation energies) and up to 1.3. After two, a third round did so in 8 of 50 others, by 0.47 eV on average (23% of those formation energies) and up to 1.0. A state with fewer than two unpaired electrons had our DFT code's light search for lower electronic states, and its standard one lowered none of 180 such states. In 139 defects, VASP's r²SCAN levels on the same structures differed by 0.02 eV on average (0.8% of the first layer's HSE06 gap). In 73 cases drawn at random, a wider search from another seed found a passivated form over 0.1 eV lower in r²SCAN for 21, by up to 3.44 eV (74% of its binding energy). In 69 cases, VASP's r²SCAN binding energy on the same structures differed by 0.03 eV on average (0.5%).", "notes": ["The stack was built round an H atom at this site, so a larger passivant may have less room than one that was there as the insulator grew.", "In each charge the search preferred forms in which the passivant stays as a cap on that atom. One with other bonds can be lower.", "The lone interstitial: In HSE06's charge −1 it brings the new bonds N126–Si211, N152–Si209, N155–Si202 and Si202–F245.", "Bare: The defect may have further levels in its own layer's wider gap, since a charge whose orbital lies in the bands of Si can't be kept on it here.", "Bare: At a level outside the gap of Si, one of the two charges would in time give its carrier to those bands. It stays at the defect here, since this thin cell's gap is wider or its own atoms hold it.", "With the passivant: No other charge was run, as no form had an orbital at the defect that could take one in that range. This cell can't show a shallow level.", "With the passivant: The defect may have further levels in its own layer's wider gap, since a charge whose orbital lies in the bands of Si can't be kept on it here.", "Bare: In a separate study of the same states, a cell of twice the area moved HSE06's level 0/−1 by -0.14 eV (12% of the gap). So the levels aren't converged to better than that."], "conventions": "Edges, levels and orbitals count from each functional's own valence edge of Si, where that layer comes nearest to the bare defect, though a lone interstitial inside that layer counts from the edge at its own place. A built-in field makes that edge vary with depth, which moves any energy that changes the charge. A binding energy is what it takes to remove the passivant, and a reaction energy is negative where passivation gives energy off. An energy at an edge or at mid-gap has the Fermi level there in Si, and each defect in its lowest held charge. Atoms keep their numbers in the clean stack, added ones follow those, and z runs across the layers. Each near atom is at its periodic image nearest the defect, so a bond may cross the cell's edge. An IAO charge is an atom's charge in our DFT code's intrinsic atomic orbitals.", "band_edges_eV": {"HSE06": {"Si": {"valence": 0.0, "conduction": 1.13}, "amorphous Si₂N₂O": {"valence": -1.66, "conduction": 3.35}}, "HISS": {"Si": {"valence": 0.0, "conduction": 1.41}, "amorphous Si₂N₂O": {"valence": -1.96, "conduction": 3.93}}, "TASK": {"Si": {"valence": 0.0, "conduction": 1.0}, "amorphous Si₂N₂O": {"valence": -1.54, "conduction": 3.76}}, "r²SCAN": {"Si": {"valence": 0.0, "conduction": 0.76}, "amorphous Si₂N₂O": {"valence": -1.3, "conduction": 2.77}}, "G₀W₀ from HSE06, in the bulk crystal, on HSE06's scale, with no like correction to the defect's levels": {"known_error": "G₀W₀'s edges aren't shown to be better than the hybrids'. It has no vertex terms or vibrations, its gap of Si is 1.41 eV, or 26% over the 1.12 measured at room temperature, and a start from r²SCAN made seven crystals' gaps 6 to 15% narrower.", "Si": {"valence": -0.55, "conduction": 0.86}}}, "binding_energy_eV": {"against a free F atom": {"with both in charge 0": {"HSE06": 5.84, "HISS": 6.04, "r²SCAN": 6.01}, "at the valence edge": {"HSE06": 4.06, "HISS": 4.05, "r²SCAN": 4.66}, "at mid-gap": {"HSE06": 4.62, "HISS": 4.75, "r²SCAN": 5.04}, "at the conduction edge": {"HSE06": 5.18, "HISS": 5.46, "r²SCAN": 5.42}}, "against interstitial F, as found at one place 3.3 Å into the amorphous Si₂N₂O": {"at the valence edge, where HSE06 gives that the charge −1": {"HSE06": 1.89, "r²SCAN": 1.75}, "at mid-gap, where HSE06 gives that the charge −1": {"HSE06": 1.89, "r²SCAN": 1.75}, "at the conduction edge, where HSE06 gives that the charge −1": {"HSE06": 1.89, "r²SCAN": 1.75}}}, "reaction_energy_at_mid-gap_eV": {"exchanging atoms with F₂ molecules": {"HSE06": -3.84, "HISS": -4.11, "r²SCAN": -4.19}, "from HF, giving off 1/2 H₂": {"HSE06": -0.94, "HISS": -1.07, "r²SCAN": -1.37}}, "effect on the gap of Si": {"bare, it has the charge +1 across the gap, as a fixed charge or an ionised donor; with the passivant, it is neutral across the gap": ["HSE06", "HISS", "r²SCAN"]}, "lowest_held_charges_as_the_Fermi_level_rises_through_that_gap": {"bare": {"HSE06": ["+1"], "HISS": ["+1"], "TASK": ["+1"], "r²SCAN": ["+1"]}, "passivated": {"HSE06": ["0"], "HISS": ["0"], "r²SCAN": ["0"]}}, "charge_transition_levels_eV": {"bare": {"+1/0, which are never the lowest together in HSE06": {"HSE06": 1.79, "HISS": 1.99, "TASK": 1.58, "r²SCAN": 1.35}, "+1/−1": {"HSE06": 1.62, "HISS": 1.93, "TASK": 1.48, "r²SCAN": 1.27}}, "passivated": "No deep level was found."}, "agreement_of_the_functionals": {"spread_of_the_binding_energy_at_mid-gap": "0.42 eV, or 9% of HSE06's binding energy", "all_give_the_reaction_with_the_elements_one_sign": true, "all_give_one_effect_on_the_gap": true}, "bare_at_mid-gap_in_HSE06": [{"charge": "+1", "net_spin_moment_mu_B": 0, "atoms": [{"atom": "Si175", "bonds_angstrom": {"N151": 1.644, "O232": 1.66, "N160": 1.718, "N162": 1.849}, "bond_angles_degrees": [87.7, 91.8, 114.7, 114.8, 120.2, 121.2], "iao_charge": 1.61, "iao_charge_in_the_clean_stack": 1.38}], "new_bonds_angstrom": {"N162–Si175": 1.85}, "largest_move_of_a_host_atom_angstrom": {"within 5 Å": 0.67, "beyond": 0.11}, "included_correction_for_periodic_images_eV": 0.12}], "passivated_in_HSE06": [{"charge": "0", "net_spin_moment_mu_B": 0, "atoms": [{"atom": "F245", "bonds_angstrom": {"Si175": 1.574}, "iao_charge": -0.53}, {"atom": "Si175", "bonds_angstrom": {"F245": 1.574, "O232": 1.659, "N151": 1.685, "N160": 1.739}, "bond_angles_degrees": [92.2, 105.3, 107.4, 110.6, 118.6, 121.2], "iao_charge": 1.72, "iao_charge_in_the_clean_stack": 1.38}], "new_bonds_angstrom": {"Si175–F245": 1.57}, "largest_move_of_a_host_atom_angstrom": {"within 5 Å": 0.23, "beyond": 0.04}, "included_correction_for_periodic_images_eV": 0.0, "near_atoms_angstrom": {"F245": [-0.16, 0.74, 0.21], "Si175": [0.16, -0.74, -0.21], "O232": [1.45, -0.82, 0.83], "N151": [0.47, -0.73, -1.87], "N160": [-1.23, -1.76, -0.01], "O222": [-1.08, 1.43, -2.0], "Si186": [0.27, 0.8, -2.56], "O243": [-1.67, 2.44, 0.61], "H172": [3.06, 0.43, 0.29], "O228": [1.47, 1.74, -2.13], "Si193": [-1.34, 2.65, -0.96], "Si198": [1.43, -2.13, 1.81], "Si192": [-0.64, -3.01, 1.04], "Si201": [-2.58, -1.9, -1.1], "N144": [-0.14, -2.3, 2.54], "N162": [1.04, -3.27, 0.57], "Si195": [0.95, -1.86, -3.06], "N126": [0.05, 3.68, -0.9], "Si214": [-2.75, 2.08, 1.7]}}], "run_times": ["r²SCAN relaxation in our DFT code, 24 runs (243 to 245 atoms): 43 to 413 s each on 16 vCPUs (AMD EPYC, Intel Xeon).", "search of the defect's forms with the learned potential PET-MAD, 5 runs (243 to 245 atoms): 241 to 413 s each on 16 vCPUs (AMD EPYC, Intel Xeon).", "r²SCAN single point with a search for lower states in our DFT code, 7 runs (243 to 245 atoms): 87 to 129 s each on 16 vCPUs (AMD EPYC).", "r²SCAN rough single points on the proposed forms in our DFT code, 10 runs (243 to 245 atoms): 50 to 334 s each on 16 vCPUs (AMD EPYC, Intel Xeon).", "HSE06 relaxation in our DFT code, 2 runs (244 atoms): 251 to 487 s each on 16 vCPUs (AMD EPYC).", "HSE06 single point with a search for lower states in our DFT code (244 atoms): 364 s on 32 vCPUs (AMD EPYC).", "HSE06 relaxation in our DFT code, 3 runs (243 atoms): 13 to 21 s each on one H200.", "HSE06 single point with a search for lower states in our DFT code, 3 runs (243 atoms): 30 to 39 s each on one H200.", "HISS single point with a search for lower states in our DFT code, 4 runs (243 to 244 atoms): 365 to 423 s each on 32 vCPUs (AMD EPYC).", "TASK single point with a search for lower states in our DFT code, 4 runs (243 to 244 atoms): 93 to 306 s each on 16 vCPUs (AMD EPYC, Intel Xeon).", "relaxations with a learned potential, and not DFT, 6 runs (244 to 245 atoms): 5 to 14 s each on one shared H100.", "HSE06 single point with a search for lower states in our DFT code, 3 runs (244 to 245 atoms): 30 to 45 s each on one H100.", "HISS single point with a search for lower states in our DFT code (244 atoms): 49 s on one H100.", "HSE06 relaxation in our DFT code, 2 runs (245 atoms): 16 to 19 s each on one H100.", "r²SCAN relaxation in our DFT code (244 atoms): 14 s on one H100."]}